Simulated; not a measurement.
{"formula": "MgHfB4", "space_group": "P6/mmm", "property": "plasma frequency and Fermi velocity", "method": {"name": "r²SCAN", "program": "The DFT code and BoltzTraP2 26.3.1", "known_error": "In our tests on 28 metals, its plasma frequencies missed the measured ones by 13% in the median and were mostly too high, most of all in the magnets Fe and FeSn, at 1.7 and 2.6 times the measured."}, "notes": ["BoltzTraP2 interpolated the bands from 288 irreducible k-points. The sums over the Fermi surface are at 300 K, without spin–orbit coupling. The plasma frequency is Drude's, unscreened. All electrons are taken to have one mean free path λ, which isn't calculated. Correlations that make electrons heavier are left out."], "structure": {"cell": {"a": 3.109, "c": 7.04}, "sites": [["Mg", "1a", 0, 0, 0], ["Hf", "1b", 0, 0, 0.5], ["B", "4h", "1/3", "2/3", 0.254]], "relaxed_in": "r²SCAN", "starting_structure": "a calculated one, made by putting other elements into a structure from the Materials Project or the Crystallography Open Database and relaxing it with the learned potential PET-OMat"}, "values": {"plasma_frequency_eV": 4.93, "rms_fermi_velocity_1e5_m_per_s": 9.12, "resistivity_times_mean_free_path_1e-16_ohm_m2": 18.7, "lowest_plasma_frequency_eV": 4.65, "highest_plasma_frequency_eV": 5.46, "resistivity_times_mean_free_path_along_best_axis_1e-16_ohm_m2": 15.2, "resistivity_times_mean_free_path_along_worst_axis_1e-16_ohm_m2": 21.0}, "ground_state": {"method": "r²SCAN", "program": "dft", "energy_above_hull_meV_per_atom": 29, "magnetic_order": "none"}, "notes_on_the_results": {"notes": ["The plasma frequency is 4.65 eV in the ab plane and 5.46 along c, with a root mean square of 4.93. On their own k-mesh, these sums have 0.11 states per eV and atom at the Fermi level.", "The resistivity times λ is 21.0 × 10⁻¹⁶ Ω m² in the ab plane and 15.2 along c, with a harmonic mean of 18.7."]}, "run_times": {"this_property": ["r²SCAN single point with band energies, 3 runs (6 atoms, 1,014 k-points): from 8 s (bands at 108 k-points) to 12 s (bands at 320 k-points) on 4 vCPUs (AMD EPYC), summing to 30 s.", "BoltzTraP2, band interpolation and Boltzmann transport, 2 runs (6 atoms, 4 bands): 10 s (108 irreducible k-points) and 10 s (288 irreducible k-points) on 4 vCPUs (AMD EPYC).", "Together these used 3.3 vCPU-minutes."]}}